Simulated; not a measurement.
{"formula": "SrIn2SnO6", "space_group": "R-3", "property": "band gap", "method": {"name": "HSE06, without phonons or spin–orbit coupling, but for the values that name the coupling", "program": "dft", "known_error": "In our tests on 31 oxides and halides of Zn, Cd, Ga, In, Ge, Sn or Sb, HSE06's gap was nearly always narrower than the measured one, by 0.55 eV on average."}, "notes": ["The change that spin–orbit coupling makes to the gap is from HSE06 made self-consistent with it.", "Coordinates of k are in the reciprocal axes of the conventional cell."], "structure": {"cell": {"a": 5.532, "c": 17.629}, "sites": [["Sr", "3a", 0, 0, 0], ["In", "6c", 0, 0, 0.1859], ["Sn", "3b", 0, 0, 0.5], ["O", "18f", 0.0019, 0.3608, 0.7713]], "relaxed_in": "r²SCAN", "starting_structure": "a calculated one from the Open Quantum Materials Database"}, "values": {"band_gap_eV": 3.91, "gap_type": "indirect, but nearly direct", "valence_top_at": "zone-boundary point k = (0, 0, 1.5)", "conduction_bottom_at": "Γ", "least_direct_gap_eV": 3.94, "least_direct_gap_at": "Γ", "band_gap_with_spin_orbit_eV": 3.91, "least_direct_gap_with_spin_orbit_eV": 3.94}, "ground_state": {"method": "r²SCAN", "program": "dft", "energy_above_hull_meV_per_atom": 68, "band_gap_eV": 2.93, "band_gap_with_spin_orbit_eV": 2.93, "magnetic_order": "none"}, "run_times": {"this_property": ["HSE06 single point with band energies, 2 runs (10 atoms): 10 s (25 k-points, bands at 1 k-point) and 18 s (4×4×4 k-mesh, bands at 2 k-points) on 16 vCPUs (AMD EPYC).", "HSE06+SOC single point with band energies (10 atoms, 25 k-points, bands at 1 k-point): 39 s on 16 vCPUs (AMD EPYC).", "Together these used 18 vCPU-minutes."]}}